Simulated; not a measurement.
{"formula": "Mg6Ge2Si", "space_group": "Immm", "property": "band gap under pressure", "method": {"name": "r²SCAN, from cells of slightly less and more volume with the shape and atoms relaxed, at 0 K", "program": "dft", "known_error": "In our tests of r²SCAN on nine mostly stiff crystals without moments, the gap's dE/d ln V was on average 1.0 eV from the measured one and its dE/dP 7 meV per GPa, though a soft crystal's error per GPa can be many times that."}, "caution": "Some of these results are doubtful; see the notes after them.", "structure": {"cell": {"a": 4.495, "b": 6.357, "c": 13.485}, "sites": [["Mg", "4g", 0, 0.2509, 0], ["Mg", "8l", 0, 0.2495, 0.3338], ["Ge", "4i", 0, 0, 0.1667], ["Si", "2c", 0.5, 0.5, 0]], "relaxed_in": "r²SCAN", "starting_structure": "a calculated one from the Materials Project"}, "values": {"gap_slope_with_pressure_meV_per_GPa": -15.8, "gap_slope_with_log_volume_eV": 0.9, "least_direct_gap_slope_with_log_volume_eV": 0.84, "hydrostatic_bulk_modulus_GPa": 56.6}, "ground_state": {"method": "r²SCAN", "program": "dft", "energy_above_hull_meV_per_atom": 0, "band_gap_eV": 0.43, "magnetic_order": "none"}, "notes_on_the_results": {"notes": ["With 2% less and more volume (steps of 0.02 in ln V), and the shape and atoms relaxed, the pressure changes by +1.18 and −1.09 GPa, which is a bulk modulus of 56.6 GPa. Each 1% of volume changes a by 0.33%, b by 0.33% and c by 0.33%.", "The r²SCAN gap changes by −18 meV when squeezed and by +17 meV when stretched, so dE/d ln V is 0.90 eV and dE/dP is −15.8 meV per GPa.", "The least direct gap changes by −17 meV when squeezed and by +16 meV when stretched, so its dE/d ln V is 0.84 eV and its dE/dP is −14.9 meV per GPa.", "A slope of under 1 eV in the volume is within the method's error, so even its sign is unsure.", "The remaining notes are on the crystal's structure and ground state.", "In r²SCAN, a gap as narrow as this crystal's is often half the real one, or less."]}, "run_times": {"this_property": ["r²SCAN relaxation in a fixed cell, 6 runs (9 atoms, 192 k-points): from 7 s (1 step) to 10 s (3 steps) on 16 vCPUs (AMD EPYC), summing to 49 s.", "r²SCAN single point with band energies, 3 runs (9 atoms, 135 k-points, bands at 47 k-points): 11 to 13 s each on 4 vCPUs (AMD EPYC), summing to 36 s.", "Together these used 15 vCPU-minutes."]}}